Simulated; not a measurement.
{"formula": "BaPdAl4", "space_group": "Pmma", "property": "relaxed structure and formation energy", "method": {"name": "r²SCAN", "program": "dft", "known_error": "On alloys and other crystals with few anions or none in our tests, it missed measured formation enthalpies by 0.05 eV per atom and volumes by 1.5% on average. Its competing phases and elements may have used any of our builds. Put on one zero, their energies agreed within 0.13 meV per atom in nine of ten, but about one magnetic run in fifty ended in another state."}, "notes": ["A learned potential took the relaxation's first steps, and DFT finished it. No distortion of lower symmetry was looked for, except any that an order of spins or orbitals brings, so the crystal may be unstable against one.", "The hull is built from a list of measured and predicted phases of these elements, in the same method. Most of those were relaxed by a learned potential and then loosely by DFT, which in a few left the potential's cell as it was.", "In our tests the cohesive energies of 22 transition metals missed by 0.4 eV per atom on average, and a compound carries its elements' errors in proportion.", "The states at the Fermi level are averaged over about 0.1 eV.", "A label such as Al1 counts that element's sites, in the structure's order.", "The formation energy is relative to bcc Ba, fcc Pd (ferromagnetic in r²SCAN, unlike the real metal; the moments lower that metal by about 10 meV per Pd atom) and fcc Al.", "Our list of phases has no other structure of this formula, so none was compared."], "structure": {"cell": {"a": 7.872, "b": 4.168, "c": 8.038}, "sites": [["Ba", "2e", 0.25, 0, 0.4093], ["Pd", "2e", 0.25, 0, 0.8321], ["Al", "2a", 0, 0, 0], ["Al", "2f", 0.25, 0.5, 0.0592], ["Al", "4j", 0.0641, 0.5, 0.7572]], "relaxed_in": "r²SCAN", "before_relaxation": {"source": "a calculated one from the Alexandria database", "space_group": "Pmma", "cell": {"a": 7.903, "b": 4.199, "c": 8.028}, "sites": [["Ba", "2e", 0.25, 0, 0.4062], ["Pd", "2e", 0.25, 0, 0.8294], ["Al", "2a", 0, 0, 0], ["Al", "2f", 0.25, 0.5, 0.0591], ["Al", "4j", 0.0636, 0.5, 0.7522]]}}, "values": {"formation_energy_eV_per_atom": -0.487, "energy_above_hull_meV_per_atom": 32, "cohesive_energy_eV_per_atom": 3.9, "band_gap_eV": 0.0, "states_at_fermi_level_per_eV_per_atom": 0.26, "unenhanced_sommerfeld_coefficient_mJ_per_K2_per_mol_of_atoms": 0.62, "density_g_per_cm3": 4.43, "volume_Å3_per_atom": 21.98, "magnetic_order": "none", "dimensions_of_bonding": 3, "is_polar": false, "nearest_neighbours_Å": {"Pd–Al": 2.39, "Ba–Pd": 3.4}, "neighbours": {"Ba": "1 Pd at 3.40 Å, 12 Al (6 at 3.50, 4 at 3.78 and 2 at 3.83 Å) and 4 Ba (2 at 4.17 and 2 at 4.20 Å)", "Pd": "8 Al (2 at 2.39, 4 at 2.62 and 2 at 2.77 Å) and 1 Ba at 3.40 Å", "Al1": "2 Pd at 2.39 Å (180° apart), 8 Al (4 at 2.90 and 4 at 2.91 Å) and 2 Ba at 3.83 Å", "Al2": "2 Pd at 2.77 Å, 8 Al (2 at 2.83, 2 at 2.88 and 4 at 2.91 Å) and 2 Ba at 3.50 Å [distorted cuboctahedron]", "Al3": "2 Pd at 2.62 Å, 5 Al at 2.83 to 2.93 Å and 4 Ba (2 at 3.50 and 2 at 3.78 Å)"}, "lowest_mixture_of_other_formulas": [{"formula": "BaPd2Al5", "space_group": "Immm", "share_of_atoms": 0.667, "formation_energy_eV_per_atom": -0.636, "structure_is_from": "OQMD"}, {"formula": "BaAl4", "space_group": "I4/mmm", "share_of_atoms": 0.218, "formation_energy_eV_per_atom": -0.28, "structure_is_from": "the Materials Project"}, {"formula": "Ba21Al40", "space_group": "P31m", "share_of_atoms": 0.116, "formation_energy_eV_per_atom": -0.298, "structure_is_from": "the Materials Project"}], "energy_above_that_mixture_meV_per_atom": 32}, "notes_on_the_results": {"notes": ["No moments survive from a start with parallel spins.", "Its electrons could fill whole bands, but these overlap the next by at least 1.55 eV."]}, "run_times": {"relaxation_and_ground_state": ["The learned potential PET-MAD, first guess at the structure, which DFT may not use (12 atoms): 11 s on 4 vCPUs (AMD EPYC).", "r²SCAN single point, 3 runs (12 atoms): from 10 s (144 k-points, light settings) to 21 s (144 k-points, spin-polarised, light settings) on 4 vCPUs (AMD EPYC), summing to 42 s.", "r²SCAN single point (12 atoms, 350 k-points): 8 s on 16 vCPUs (AMD EPYC).", "r²SCAN relaxation, 2 runs (12 atoms): 12 s (160 k-points, 6 steps) and 14 s (350 k-points, 4 steps) on 16 vCPUs.", "r²SCAN single point with band energies (12 atoms, 200 k-points, bands at 174 k-points): 10 s on 16 vCPUs (AMD EPYC).", "Together these used 15 vCPU-minutes."]}}